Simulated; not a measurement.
{"formula": "TlZnVF6", "space_group": "Imma", "property": "electric field gradients and quadrupole couplings", "method": {"name": "r²SCAN+U (U = 1 eV on V)", "program": "dft", "known_error": "In our tests on 74 crystals, none a known magnet or with a U, 83 quadrupole couplings lay typically 10% from the measured ones, but small ones can be far off, and in four salts with nearly degenerate d orbitals Fe's Mössbauer splittings were mostly 1.6 to 3 times too large."}, "notes": ["The gradients are for atoms at rest. Vzz is the tensor's principal value of largest size. A coupling is the size of eQVzz/h, for the isotope's tabulated quadrupole moment Q (Stone, IAEA, INDC(NDS)-0833, 2021). A site's number counts its element's sites in the structure's order.", "Spin–orbit coupling is left out, which can move the gradients at and beside Tl. In our tests it moved some heavy elements' by next to nothing, and Bi's in Bi₂Se₃ by over half.", "We haven't compared a gradient at Tl with measurement, so the known error doesn't cover it.", "The gradients are those of the magnetic state, whose order, uneven filling of the orbitals or slight distortion can give a site a gradient or an asymmetry that the structure's symmetry forbids. Where it makes a site's atoms differ, the largest is given. An NQR line leaves out the hyperfine field of that order, which would split it.", "The remaining notes are on the crystal's structure and ground state.", "In our tests on five chlorides and bromides, the gap in r²SCAN with a U was up to 1.5 eV too narrow. We have tested no fluoride, whose gap may be several eV too narrow.", "r²SCAN+U can choose the wrong magnetic order, or give one to a crystal that really has none."], "caution": "Some of these results are doubtful; see the notes after them.", "structure": {"cell": {"a": 7.184, "b": 7.465, "c": 10.368}, "sites": [["Tl", "4e", 0, 0.25, 0.5876], ["Zn", "4c", 0.25, 0.25, 0.25], ["V", "4a", 0, 0, 0], ["F", "4e", 0, 0.25, 0.3295], ["F", "4e", 0, 0.25, 0.9367], ["F", "16j", 0.1927, 0.0507, 0.1222]], "relaxed_in": "r²SCAN+U (U = 1 eV on V)", "starting_structure": "a calculated one from the Alexandria database"}, "values": {"sites": {"Tl": {"Vzz_1e21_V_per_m2": -7.39, "asymmetry": 0.2}, "Zn": {"Vzz_1e21_V_per_m2": -3.18, "asymmetry": 0.56, "isotope": "67Zn", "quadrupole_coupling_size_MHz": 9.39, "highest_NQR_line_MHz": 2.67}, "V": {"Vzz_1e21_V_per_m2": -8.61, "asymmetry": 0.37, "Vzz_axis": "at 82° to its shortest bond (to F)", "isotope": "51V", "quadrupole_coupling_size_MHz": 10.8, "highest_NQR_line_MHz": 2.29}, "F1": {"Vzz_1e21_V_per_m2": -6.75, "asymmetry": 0.87}, "F2": {"Vzz_1e21_V_per_m2": 8.46, "asymmetry": 0.33}, "F3": {"Vzz_1e21_V_per_m2": 6.88, "asymmetry": 0.51}}}, "ground_state": {"method": "r²SCAN+U", "program": "dft", "energy_above_hull_meV_per_atom": 14, "magnetic_order": "antiferromagnetic"}, "notes_on_the_results": {"notes": ["By Löwdin's projections, V's d orbitals hold 3.08 electrons, and dxy + dx²−y² − (dxz + dyz)/2 − dz² is −0.72, with z along the axis of Vzz. These counts move charge from anions to cations, so they compare only between sites with like neighbours, and to about 0.03 electron. A positive imbalance makes Vzz more positive, but uneven p orbitals, which aren't counted, often outweigh it.", "Where the asymmetry is near 1, Vzz's sign and axis say little.", "The remaining notes are on the crystal's structure and ground state.", "The electrons with a U may settle in several states, and this is the lowest that a search found in this cell."]}, "run_times": {"this_property": ["r²SCAN+U single point with electric field gradients (18 atoms, 144 k-points, spin-polarised): 50 s on 16 vCPUs (Intel Xeon).", "r²SCAN+U single point (18 atoms, 144 k-points, spin-polarised): 39 s on 16 vCPUs (Intel Xeon).", "Together these used 24 vCPU-minutes."]}}